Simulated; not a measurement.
{"formula": "CdInAsS", "space_group": "R3m", "property": "point defect", "of": {"defect": "In vacancy"}, "method": {"name": "HSE06 supercell at one k-point, with the atoms held where r²SCAN+rVV10 left them after a search in PBEsol, and corrected for its size", "program": "VASP 6.6.1, with our DFT code for the band gap and the permittivities, and pydefect 0.10.1 for the correction"}, "notes": ["Charges from +1 to −3 were calculated, in a supercell of 48 atoms whose images lie 11.2 Å apart. There, at one mean-value k-point, away from Γ, VASP relaxed 26 defect structures with PBEsol, and then, with r²SCAN+rVV10, the best at each charge that the defect held. A relaxation stops, often at its first step in the second functional, once it is predicted to gain under 4 meV more in the first or 8 meV in the second, and that gain is counted. One that runs out of steps may have up to 50 meV left. The size correction (after Kumagai and Oba) uses a static permittivity of 11.4 to 12.4 by axis.", "At a charge of −1 or above, the vacancy's holes can bond the anions around it in many ways. So further starting structures brought those anions together, or moved one towards the empty site. The most promising new structures, if any, were also relaxed in r²SCAN+rVV10, and count where it finds them clearly lower. A still lower one isn't ruled out.", "A shallow level's depth isn't the hybrid's own, since the model takes its mass and permittivity from the study in r²SCAN."], "caution": "Some of these results are doubtful; see the notes after them.", "values": {"host_band_gap_eV": 0.91, "stable_charges": [1, 0], "further_charges_may_be_stable": true, "transition_levels": [{"charges": "+1/0", "above_valence_band_eV": 0.91, "below_conduction_band_eV": 0.0, "kind": "shallow donor"}]}, "structure": {"cell": {"a": 4.232, "c": 20.628}, "sites": [["Cd", "3a", 0, 0, 0], ["In", "3a", 0, 0, 0.4981], ["As", "3a", 0, 0, 0.8733], ["S", "3a", 0, 0, 0.3753]], "relaxed_in": "r²SCAN+rVV10", "starting_structure": "a calculated one, made by putting other elements into a structure from the Materials Project or the Crystallography Open Database and relaxing it with the learned potential PET-OMat"}, "ground_state": {"method": "r²SCAN+rVV10", "program": "our DFT code", "energy_above_hull_meV_per_atom": 20, "magnetic_order": "none"}, "notes_on_the_results": {"notes": ["VASP then ran HSE06 on five of the defect's structures and on the perfect cell, with the atoms held. Those are the states that were stable in r²SCAN or might become so, and the hybrid hasn't tested any other charge. The valence-band top is the perfect cell's highest level, moved by r²SCAN's step from its k-point to the true top, and the gap of 0.9 eV is HSE06's by our DFT code.", "As the Fermi level rises through the gap, the defect's charge goes from +1 to 0. (+1/0) is shallow: no deeper state of its electron was found, and a hydrogen-like model with a calculated band mass of 0.089 free-electron masses binds it by under 0.01 eV. No negative state was found to be stable in the gap (though the crossing (+1/−2) lies only 0.02 eV inside the conduction band).", "Counting from the valence-band top, the study from r²SCAN+rVV10's energies, in the same gap, has (+1/−2) at 0.76 eV.", "At a charge of +1, one As atom nearby moves 2.5 Å, into the empty site, and then has 1 S at 2.32 Å and 2 As at 2.49 Å.", "At a charge of +1 it has in effect become As on In's site beside a vacancy of As. No barrier to that change was calculated, so a plain vacancy may persist, with other levels. Only the nearest neighbours are listed, so longer bonds may be left out.", "The closed shell at a charge of −3 didn't come out stable, but may be, since in r²SCAN the size correction and the valence-band top's move to HSE06's come to over two thirds of its level's height.", "The study in r²SCAN has these doubts, which the hybrid hasn't tested. With the Fermi level at the conduction-band bottom, Cd on In's site and a distant vacancy of Cd together cost 0.6 eV less, so there this vacancy may turn into such a pair.", "The remaining notes are on the crystal's structure and ground state.", "At its size, the gap in r²SCAN+rVV10 is typically 20 to 40% too narrow, by our tests, and can be under half the real one."], "on_the_method": {"known_error": "This sort of defect wasn't checked systematically, but donors' levels deeper than 0.1 eV were 0.3 eV from measured ones on average, and anion vacancies' 0.5 eV."}}, "run_times": {"this_property": ["Our DFT code, r²SCAN single point, 2 runs (4 atoms): 3 s (108 k-points) and 4 s (392 k-points) on 4 vCPUs.", "Our DFT code, r²SCAN single point with band energies, 4 runs (4 atoms, 242 k-points): from 5 s (bands at 19 k-points) to 9 s (bands at 150 k-points) on 4 vCPUs (Intel Xeon), summing to 28 s.", "Our DFT code, HSE06 single point with band energies (4 atoms, 196 k-points, bands at 1 k-point): 35 s on 16 vCPUs (AMD EPYC).", "Our DFT code, r²SCAN single point with band energies (4 atoms, 196 k-points, bands at 4 k-points): 7 s on 4 vCPUs (AMD EPYC).", "Our DFT code, r²SCAN DFPT Γ-point phonons, permittivity and Born charges with their ground state (4 atoms, 392 k-points, further k-points of its own for the field's response): 40 s on 16 vCPUs (AMD EPYC).", "pydefect, finite-size charge corrections, 33 runs: 2 to 3 s each on 4 vCPUs (AMD EPYC), summing to 76 s.", "Its runs, timed or not, include those on the perfect crystal, and the semilocal search for the defect's structures."]}}